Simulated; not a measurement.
{"formula": "Hf2TiNi2Pd2As4", "space_group": "Pm", "property": "Seebeck coefficient against doping and temperature", "of": {"carriers": "holes"}, "method": {"name": "Boltzmann equation at a constant relaxation time, on r²SCAN's bands with spin–orbit coupling", "program": "The DFT code and BoltzTraP2 26.3.1", "known_error": "In our tests on six undoped semimetals at 300 K, it had the wrong sign in four, and missed the measured coefficients by 9 to 177 μV/K. In later tests with the DFT code on ScAs and WSi₂, whose bands overlap by over 1 eV, it had the right signs, and missed their small coefficients by up to 7 μV/K. Our only test on a doped crystal whose bands overlap by over 0.1 eV in r²SCAN was Cu₃SbSe₄, which is really a semiconductor, and there it missed measured coefficients by up to 340 μV/K."}, "notes": ["BoltzTraP2 interpolated the bands from 668 k-points that symmetry leaves distinct, and misses further points near the edges by about 2 meV.", "Each mass is that of one parabolic band with as many holes and the same conductivity or Seebeck coefficient. Those are of the holes alone, and count the undoped crystal's own among them.", "The values without an axis are for grains of all orientations side by side. In so low a symmetry the axes are the conductivity's principal ones, which are found anew at each doping and temperature.", "While one sign of carrier conducts, the coefficient depends on how the relaxation time changes with energy, and not on its length. The second set of values has scattering in proportion to the density of states, which in doped crystals missed measurements by more, nearly always falling short, and sometimes had the wrong sign. Among undoped semimetals it had the measured sign in CoSi, NbP, NbAs, TaAs and ScAs, but on r²SCAN's bands not in Fe₂VAl.", "Doping only moves the Fermi level in the static crystal's bands, which is crude at 10²¹ per cm³. Phonon drag and polarons are left out, and whether the crystal can be so doped or so heated isn't calculated."], "caution": "Some of these results are doubtful; see the notes after them.", "structure": {"cell": {"a": 6.434, "b": 3.811, "c": 7.36, "beta": 90.62}, "sites": [["Hf", "1a", 0, 0, 0], ["Hf", "1b", 0.0766, 0.5, 0.6119], ["Ti", "1a", 0.5107, 0, 0.1254], ["Ni", "1a", 0.9154, 0, 0.3606], ["Ni", "1b", 0.1549, 0.5, 0.2498], ["Pd", "1a", 0.3935, 0, 0.7338], ["Pd", "1b", 0.6944, 0.5, 0.871], ["As", "1a", 0.2982, 0, 0.4061], ["As", "1a", 0.7874, 0, 0.6613], ["As", "1b", 0.2931, 0.5, 0.9508], ["As", "1b", 0.7757, 0.5, 0.2146]], "relaxed_in": "r²SCAN", "starting_structure": "a calculated one from the Open Quantum Materials Database"}, "values": {"net_doping_per_cm3": [1e+18, 1e+19, 1e+20, 1e+21], "seebeck_coefficient_microvolt_per_K": {"300 K": [0, 1, 12, 44], "600 K": [0, 1, 11, 49], "900 K": [-3, -3, 3, 36]}, "seebeck_coefficient_with_scattering_by_density_of_states_microvolt_per_K": {"300 K": [-5, -6, -7, 19], "600 K": [7, 7, 7, 20], "900 K": [19, 19, 19, 19]}, "seebeck_coefficient_by_axis_microvolt_per_K": {"best conducting": {"300 K": [3, 4, 13, 55], "600 K": [26, 26, 35, 64], "900 K": [35, 35, 39, 58]}, "second": {"300 K": [-9, -8, 10, 36], "600 K": [-34, -33, -19, 42], "900 K": [-41, -40, -32, 24]}, "third": {"300 K": [6, 7, 15, 3], "600 K": [-22, -21, -16, -11], "900 K": [-56, -56, -54, -40]}}, "conductivity_over_relaxation_time_1e18_per_ohm_m_s": {"300 K": [12, 12, 12, 24], "600 K": [16, 16, 16, 23], "900 K": [20, 20, 20, 23]}, "conductivity_over_relaxation_time_by_axis_1e18_per_ohm_m_s": {"best conducting": {"300 K": [20, 20, 20, 43], "600 K": [25, 25, 26, 42], "900 K": [32, 32, 33, 43]}, "second": {"300 K": [10, 10, 11, 20], "600 K": [14, 14, 14, 18], "900 K": [17, 17, 17, 18]}, "third": {"300 K": [5.8, 5.8, 5.9, 8.7], "600 K": [8.1, 8.1, 8.1, 8.2], "900 K": [11, 10, 10, 9.0]}}, "undoped_seebeck_coefficient_microvolt_per_K": {"300 K": 0, "600 K": 0, "900 K": -3}, "undoped_seebeck_coefficient_with_scattering_by_density_of_states_microvolt_per_K": {"300 K": -5, "600 K": 7, "900 K": 19}, "undoped_seebeck_coefficient_by_axis_microvolt_per_K": {"best conducting": {"300 K": 3, "600 K": 25, "900 K": 34}, "second": {"300 K": -10, "600 K": -34, "900 K": -41}, "third": {"300 K": 6, "600 K": -22, "900 K": -56}}, "undoped_conductivity_over_relaxation_time_1e18_per_ohm_m_s": {"300 K": 12, "600 K": 16, "900 K": 20}, "undoped_conductivity_over_relaxation_time_by_axis_1e18_per_ohm_m_s": {"best conducting": {"300 K": 20, "600 K": 25, "900 K": 32}, "second": {"300 K": 10, "600 K": 14, "900 K": 17}, "third": {"300 K": 5.8, "600 K": 8.1, "900 K": 11}}, "undoped_carriers_of_each_sign_per_cm3": {"300 K": 1.5e+20, "600 K": 2.9e+20, "900 K": 5.3e+20}, "fermi_level_below_the_valence_band_top_eV": {"300 K": [0.1, 0.1, 0.12, 0.23], "600 K": [0.1, 0.11, 0.12, 0.22], "900 K": [0.12, 0.12, 0.13, 0.22]}, "conductivity_mass_in_electron_masses": {"300 K": [0.75, 0.75, 0.8, 1.2], "600 K": [1.0, 1.0, 1.0, 1.4], "900 K": [1.4, 1.4, 1.4, 1.7]}, "seebeck_mass_in_electron_masses": {"300 K": [1.1, 1.2, 1.3, 1.6], "600 K": [1.4, 1.4, 1.4, 1.3], "900 K": [1.3, 1.3, 1.3, 1.2]}, "highest_power_factor_over_relaxation_time_1e10_W_per_m_K2_s": {"300 K": 5.4, "600 K": 5.5, "900 K": 3.1}, "doping_at_that_power_factor_per_cm3": {"300 K": 8e+20, "600 K": 1e+21, "900 K": 1e+21}, "seebeck_coefficient_at_that_power_factor_microvolt_per_K": {"300 K": 51, "600 K": 50, "900 K": 36}, "overlap_of_these_bands_eV": 0.19}, "ground_state": {"method": "r²SCAN", "program": "dft", "energy_above_hull_meV_per_atom": 0, "magnetic_order": "none"}, "notes_on_the_results": {"notes": ["The undoped crystal's own electrons and holes change the coefficient by 10 μV/K or more up to 10²⁰ per cm³ at 300 K, up to 10²¹ at 600 K and up to 10²¹ at 900 K, and the second set's often at heavier doping and lower temperature too. Those values, of which some even have their sign reversed, hang on the overlap, and on giving electrons and holes the same relaxation time. r²SCAN can close a real gap. HSE06 gives these bands no gap.", "The bands have an overlap of 0.19 eV, against an overlap of 0.19 eV without spin–orbit coupling. A narrow gap or an overlap can change much with the method, and these results with it.", "Within 0.3 eV of their top, the valence bands have maxima at a point near k = (0.42, 0, 0.08) (2 valleys). Here k is in the reciprocal axes of the conventional cell. Valleys with a barrier of under 15 meV between them count as one.", "If the real crystal has a gap, even HSE06 may leave it too narrow or closed, since the structure was relaxed without one, which can move the bonds that set it.", "The undoped values hang on the overlap, and the coefficient above all on the assumption that electrons and holes have the same relaxation time. At 900 K the two sets disagree even in its sign, so the bands alone don't settle it.", "The highest power factor is sought among the dopings of 10¹⁷ to 10²¹ per cm³ that give the coefficient the carriers' own sign, and leave the Fermi level within 0.5 eV of the overlap. At 900 K it is still rising at one of those limits. At 300, 600 and 900 K its coefficient is under 100 μV/K in size, so the carriers' own conduction of heat would leave a poor thermoelectric.", "The remaining notes are on the crystal's structure and ground state.", "The ground state's bands, in r²SCAN, touch or overlap only slightly, and that functional can close a real gap."]}, "run_times": {"this_property": ["r²SCAN+SOC single point with band energies, 6 runs (11 atoms, 288 k-points): from 71 s (bands at 64 k-points) to 2.0 min (bands at 131 k-points) on 16 vCPUs, summing to 9.0 min.", "BoltzTraP2, band interpolation and Boltzmann transport (11 atoms, 22 bands, 668 irreducible k-points): 54 s on 4 vCPUs (AMD EPYC).", "BoltzTraP2, band interpolation and search for valleys (11 atoms, 22 bands, 668 irreducible k-points): 36 s on 4 vCPUs (AMD EPYC).", "Together these used 2.5 vCPU-hours."]}}